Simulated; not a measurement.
{"formula": "TiTcRhGe", "space_group": "F-43m", "property": "relaxed structure and formation energy", "method": {"name": "r²SCAN", "program": "dft", "known_error": "On alloys and other crystals with few anions or none in our tests, it missed measured formation enthalpies by 0.05 eV per atom and volumes by 1.5% on average. Its competing phases and elements may have used any of our builds. Put on one zero, their energies agreed within 0.13 meV per atom in nine of ten, but about one magnetic run in fifty ended in another state."}, "notes": ["A learned potential took the relaxation's first steps, and DFT finished it. No distortion of lower symmetry was looked for, except any that an order of spins or orbitals brings, so the crystal may be unstable against one.", "The hull is built from a list of measured and predicted phases of these elements, in the same method. Most of those were relaxed by a learned potential and then loosely by DFT, which in a few left the potential's cell as it was.", "In our tests the cohesive energies of 22 transition metals missed by 0.4 eV per atom on average, and a compound carries its elements' errors in proportion.", "The density takes Tc's mass number as 98.", "Our list of phases has no other structure of this formula, so none was compared.", "Technetium has no stable isotope, so this crystal is radioactive.", "In an intermetallic compound, boride, carbide or silicide of a transition metal, the gap in r²SCAN can be too wide as well as too narrow."], "caution": "Some of these results are doubtful; see the notes after them.", "structure": {"cell": {"a": 6.078}, "sites": [["Ti", "4a", 0, 0, 0], ["Tc", "4c", 0.25, 0.25, 0.25], ["Rh", "4d", 0.75, 0.75, 0.75], ["Ge", "4b", 0.5, 0.5, 0.5]], "relaxed_in": "r²SCAN", "before_relaxation": {"source": "a calculated one from the Alexandria database", "space_group": "F-43m", "cell": {"a": 6.124}, "sites": [["Ti", "4a", 0, 0, 0], ["Tc", "4c", 0.25, 0.25, 0.25], ["Rh", "4d", 0.75, 0.75, 0.75], ["Ge", "4b", 0.5, 0.5, 0.5]]}}, "values": {"formation_energy_eV_per_atom": -0.726, "energy_above_hull_meV_per_atom": 0, "cohesive_energy_eV_per_atom": 5.79, "band_gap_eV": 0.16, "gap_is_direct": false, "least_direct_gap_eV": 0.2, "density_g_per_cm3": 9.51, "volume_Å3_per_atom": 14.03, "magnetic_order": "none", "dimensions_of_bonding": 3, "is_polar": false, "nearest_neighbours_Å": {"Tc–Ge": 2.63, "Ti–Rh": 2.63, "Ti–Tc": 2.63}, "neighbours": {"Ti": "4 Tc at 2.63 Å, 4 Rh at 2.63 Å and 6 Ge at 3.04 Å", "Tc": "4 Ge at 2.63 Å, 4 Ti at 2.63 Å and 6 Rh at 3.04 Å", "Rh": "4 Ti at 2.63 Å, 4 Ge at 2.63 Å and 6 Tc at 3.04 Å", "Ge": "4 Tc at 2.63 Å, 4 Rh at 2.63 Å and 6 Ti at 3.04 Å"}, "lowest_mixture_of_other_formulas": [{"formula": "Rh2TiGe", "space_group": "I4/mmm", "share_of_atoms": 0.5, "formation_energy_eV_per_atom": -0.831, "structure_is_from": "OQMD"}, {"formula": "TiTc4Ge", "space_group": "Cmmm", "share_of_atoms": 0.25, "formation_energy_eV_per_atom": -0.382, "structure_is_by_analogy": true}, {"formula": "TiTcGe", "space_group": "P-62m", "share_of_atoms": 0.25, "formation_energy_eV_per_atom": -0.676, "structure_is_by_analogy": true}], "energy_above_that_mixture_meV_per_atom": -46}, "notes_on_the_results": {"notes": ["With a gap as narrow as this crystal's, r²SCAN can put the wrong valley lowest, as it does in Ge.", "The formation energy is relative to ω-Ti (lower in r²SCAN than its usual form), hcp Tc, fcc Rh and diamond Ge.", "No moments survive from a start with parallel spins.", "The band gap is indirect, from Γ to X. The least direct gap lies at Γ."]}, "run_times": {"relaxation_and_ground_state": ["The learned potential PET-MAD, first guess at the structure, which DFT may not use (4 atoms): 13 s on 4 vCPUs (Intel Xeon).", "r²SCAN single point, 5 runs (4 atoms): from 3 s (9×9×9 k-mesh) to 6 s (6×6×6 k-mesh, spin-polarised, light settings) on 4 vCPUs, summing to 25 s.", "r²SCAN relaxation (4 atoms, 7×7×7 k-mesh, 2 steps): 6 s on 4 vCPUs (Intel Xeon).", "r²SCAN single point with band energies, 3 runs (4 atoms, 7×7×7 k-mesh): from 4 s (bands at 13 k-points) to 9 s (bands at 84 k-points) on 4 vCPUs (Intel Xeon), summing to 18 s.", "Together these used 4.1 vCPU-minutes."]}}